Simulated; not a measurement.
{"material": "In(101) on Hf-ended SrHfO₃(010) (orthorhombic perovskite structure)", "family": "metal films on oxides and halides", "design": {"metal": "In(101)", "substrate": "SrHfO3(010):Hf"}, "interface": "In(101) on Hf-ended SrHfO₃(010) (orthorhombic perovskite structure)", "metal_structure": "body-centred tetragonal", "model": "A clean film on a clean face, at 0 K. It is strained to a common cell with at least six of its atoms to a layer, and never to a smaller one or a multiple of that, even where the two lattices match, so it usually meets the face at many different sites. The work of adhesion is the work to part them, or twice the metal's surface energy if that is less. The contact angle follows from it by the Young–Dupré equation.", "method": "r²SCAN+rVV10 with PAW at 450 eV, in the DFT code. The learned potential PET-MAD searched for the face's reconstruction and the film's placing, and DFT relaxed the lowest that it found, with the ceramic's lower half held and the film's outer layers rigid. There is no dipole correction. Each material's crystal and surface energy, and an insulator's band edges, were calculated once beforehand, and aren't among this design's timed runs.", "check_against_measurements": {"summary": "The work of adhesion was compared with published wetting, mostly read at second hand (Harding 1970, Ogino 1973, Li 1992, Gladkikh 2015, and others). Nearly all is of liquid drops, whose works were divided by 0.78, the median ratio of the liquids' measured tensions to the calculated surface energies. On 46 pairs, changes were 0.73 J/m² off, against 0.84 for predicting none, but changes of substrate alone were no better than predicting none, and Fe, Co and Ni on silica came out about 1 J/m² too low. So the least change is supported only for a change of metal. A single contact angle, fitted to all pairs, does better, at 0.60. Pairs that reacted in the laboratory were left out, though some are allowed here, such as Ti on MgO. The angle was not scored, and the height and the barrier are unchecked. Three pairs that were found later, on Y₂O₃ and BaTiO₃, were missed by 0.4 to 0.6 J/m², and leave those figures nearly as they are. Only 16 of the listed crystals were compared, so the rest are unchecked, as are films of Sb, Bi and compounds.", "properties": {"work of adhesion": {"bar": "missed, with an error in a change of 0.73 J/m² where at most 0.45 was allowed, and 73% of signs right where 80% were needed", "least_change_taken_as_resolved": "0.8 J/m²"}}, "failed": {"a work of adhesion's change between two substrates": "an error in a change of 0.68 J/m², against a bar of 0.45 and 0.60 for predicting no change"}}, "warnings": ["This face's ending names its highest atoms, or an ionic crystal's highest cation, which needn't make up its whole outer plane."], "caution": "Some of these results are doubtful; see the notes after them.", "work_of_adhesion_J_per_m2": 0.71, "work_to_part_J_per_m2": 0.71, "work_to_part_before_sides_relax_J_per_m2": 1.01, "work_to_part_by_PET_MAD_J_per_m2": 0.33, "given_back_as_sides_relax_J_per_m2": {"film": 0.14, "ceramic": 0.16}, "contact_angle_degrees": 69, "metal_surface_energy_J_per_m2": 0.52, "ceramic_surface_energy_mean_of_both_faces_J_per_m2": 1.52, "first_layer_above_highest_ceramic_atom_angstrom": 2.58, "first_layer_to_nearest_ceramic_atom": {"In–Sr": {"least_angstrom": 4.46, "mean_angstrom": 5.1, "film_atoms": 14, "film_atoms_near_the_least": 6, "near_means_within_angstrom": 0.35}, "In–O": {"least_angstrom": 2.3, "mean_angstrom": 3.13, "film_atoms": 14, "film_atoms_near_the_least": 6, "near_means_within_angstrom": 0.35}, "In–Hf": {"least_angstrom": 3.27, "mean_angstrom": 3.36, "film_atoms": 14, "film_atoms_near_the_least": 14, "near_means_within_angstrom": 0.35}}, "in_the_top_angstrom_of_a_cell_of_the_bare_face": "4 O and 2 Hf", "area_angstrom2": 133.1, "film_principal_strains": [0.0184, -0.0176], "angle_as_laid_between_film_shortest_in_plane_bond_and_face_shortest_repeat_degrees": 0.0, "k_mesh": [5, 1, 1], "electron_barrier_with_HSE06_edges_eV": 2.06, "ceramic_HSE06_gap_on_its_mesh_eV": 5.88, "barrier_range_over_the_middle_atoms_eV": 0.58, "barrier_definition": "The bulk's HSE06 conduction edge, lined up on the electrostatic potential at the slab's middle atoms, less the slab's r²SCAN+rVV10 Fermi level. The range is the span of those atoms' line-ups. That span is between single sites of a thin, relaxed slab, and isn't the mean's error. In 173 test designs the innermost atoms alone moved the mean by at most about 0.25 eV.", "bulk_HSE06_and_r2SCAN_edges_seconds_on_16_CPUs": 79, "crystals": ["SrHfO₃ is indexed in Pnma, with a = 5.781 Å, b = 8.139 Å, c = 5.754 Å, as DFT relaxed it. It started from the Materials Project's entry mp-3378, which PET-MAD relaxed first."], "structure_relaxed_by_PET_MAD": {"cell_angstrom": [[0.0, 5.781, 0.0], [-23.015, 0.0, 0.0], [0.0, 0.0, 28.237]], "elements": ["Sr", "Sr", "Sr", "Sr", "Sr", "Sr", "Sr", "Sr", "O", "O", "O", "O", "O", "O", "O", "O", "O", "O", "O", "O", "O", "O", "O", "O", "Hf", "Hf", "Hf", "Hf", "Hf", "Hf", "Hf", "Hf", "O", "O", "O", "O", "O", "O", "O", "O", "Sr", "Sr", "Sr", "Sr", "Sr", "Sr", "Sr", "Sr", "O", "O", "O", "O", "O", "O", "O", "O", "O", "O", "O", "O", "O", "O", "O", "O", "Hf", "Hf", "Hf", "Hf", "Hf", "Hf", "Hf", "Hf", "O", "O", "O", "O", "O", "O", "O", "O", "In", "In", "In", "In", "In", "In", "In", "In", "In", "In", "In", "In", "In", "In", "In", "In", "In", "In", "In", "In", "In", "In", "In", "In", "In", "In", "In", "In", "In", "In", "In", "In", "In", "In", "In", "In", "In", "In", "In", "In", "In", "In", "In", "In", "In", "In", "In", "In", "In", "In", "In", "In", "In", "In", "In", "In"], "positions_angstrom": [[-17.36, 5.559, 5.641], [-11.607, 5.559, 5.641], [-5.853, 5.559, 5.641], [-0.099, 5.559, 5.641], [-14.285, 2.668, 5.642], [-8.531, 2.668, 5.642], [-2.777, 2.668, 5.642], [-20.039, 2.668, 5.642], [-11.89, 3.041, 5.5], [-6.136, 3.041, 5.5], [-0.382, 3.041, 5.5], [-17.644, 3.041, 5.5], [-14.002, 0.15, 5.5], [-8.248, 0.15, 5.5], [-2.494, 0.15, 5.5], [-19.755, 0.15, 5.5], [-15.596, 4.096, 7.228], [-9.842, 4.096, 7.228], [-4.088, 4.096, 7.228], [-21.35, 4.096, 7.228], [-16.049, 1.206, 7.228], [-10.296, 1.206, 7.228], [-4.542, 1.206, 7.228], [-21.803, 1.206, 7.228], [-14.391, 5.756, 7.483], [-8.638, 5.756, 7.483], [-2.884, 5.756, 7.483], [-20.145, 5.756, 7.483], [-17.254, 2.865, 7.483], [-11.5, 2.865, 7.483], [-5.747, 2.865, 7.483], [-23.008, 2.865, 7.483], [-12.758, 4.524, 7.822], [-7.004, 4.524, 7.822], [-1.251, 4.524, 7.822], [-18.512, 4.524, 7.822], [-13.134, 1.633, 7.822], [-7.38, 1.633, 7.822], [-1.626, 1.633, 7.822], [-18.887, 1.633, 7.822], [-14.372, 3.006, 9.673], [-8.58, 3.033, 9.639], [-2.801, 3.018, 9.637], [-20.095, 3.006, 9.625], [-11.584, 0.127, 9.64], [-5.809, 0.14, 9.636], [-0.008, 0.117, 9.673], [-17.299, 0.114, 9.627], [-14.751, 5.621, 9.589], [-9.035, 5.692, 9.603], [-3.304, 5.711, 9.594], [-20.517, 5.829, 9.57], [-16.881, 2.941, 9.572], [-11.084, 2.811, 9.595], [-5.345, 2.801, 9.602], [-22.642, 2.73, 9.588], [-13.038, 1.529, 11.246], [-7.337, 1.557, 11.267], [-1.571, 1.535, 11.288], [-18.802, 1.56, 11.24], [-12.818, 4.422, 11.29], [-7.045, 4.449, 11.273], [-1.345, 4.422, 11.244], [-18.598, 4.45, 11.237], [-17.27, 2.892, 11.528], [-11.51, 2.902, 11.533], [-5.742, 2.902, 11.548], [-22.972, 2.935, 11.547], [-14.429, 0.044, 11.551], [-8.647, 0.014, 11.552], [-2.876, 0.014, 11.53], [-20.132, 0.0, 11.525], [-15.949, 1.33, 11.602], [-10.322, 1.161, 11.893], [-4.584, 1.156, 11.896], [-21.751, 1.272, 11.977], [-15.66, 4.172, 11.987], [-9.805, 4.051, 11.884], [-4.057, 4.044, 11.88], [-21.448, 4.216, 11.608], [-25.018, 6.323, 14.811], [-23.208, 9.327, 14.829], [-28.024, 6.447, 14.148], [-26.348, 9.312, 14.088], [-31.024, 6.333, 14.841], [-29.381, 9.229, 14.826], [-34.05, 6.452, 14.124], [-32.399, 9.358, 14.159], [-37.199, 6.484, 14.794], [-35.413, 9.254, 14.796], [-41.176, 8.185, 14.685], [-38.429, 9.462, 14.193], [-22.025, 6.529, 14.168], [-42.27, 11.075, 14.657], [-22.578, 4.977, 17.438], [-20.926, 7.792, 16.928], [-25.96, 4.815, 17.398], [-24.273, 7.787, 17.432], [-29.217, 5.021, 17.417], [-27.538, 7.786, 17.313], [-32.591, 4.986, 17.374], [-30.886, 7.931, 17.424], [-35.839, 5.023, 17.409], [-34.125, 7.863, 17.382], [-39.199, 4.911, 17.051], [-37.481, 7.926, 17.44], [-42.402, 4.842, 17.528], [-40.703, 7.721, 17.527], [-22.672, 6.985, 20.038], [-21.028, 9.876, 20.038], [-25.96, 6.985, 20.038], [-24.316, 9.876, 20.038], [-29.248, 6.985, 20.038], [-27.604, 9.876, 20.038], [-32.536, 6.985, 20.038], [-30.892, 9.876, 20.038], [-35.823, 6.985, 20.038], [-34.179, 9.876, 20.038], [-39.111, 6.985, 20.038], [-37.467, 9.876, 20.038], [-42.399, 6.985, 20.038], [-40.755, 9.876, 20.038], [-24.316, 5.835, 22.737], [-22.672, 8.725, 22.737], [-27.604, 5.835, 22.737], [-25.96, 8.725, 22.737], [-30.892, 5.835, 22.737], [-29.248, 8.725, 22.737], [-34.179, 5.835, 22.737], [-32.536, 8.725, 22.737], [-37.467, 5.835, 22.737], [-35.823, 8.725, 22.737], [-40.755, 5.835, 22.737], [-39.111, 8.725, 22.737], [-21.028, 5.835, 22.737], [-42.399, 8.725, 22.737]]}, "structure_relaxed_by_DFT": {"cell_angstrom": [[0.0, 5.781, 0.0], [-23.015, 0.0, 0.0], [0.0, 0.0, 28.237]], "elements": ["Sr", "Sr", "Sr", "Sr", "Sr", "Sr", "Sr", "Sr", "O", "O", "O", "O", "O", "O", "O", "O", "O", "O", "O", "O", "O", "O", "O", "O", "Hf", "Hf", "Hf", "Hf", "Hf", "Hf", "Hf", "Hf", "O", "O", "O", "O", "O", "O", "O", "O", "Sr", "Sr", "Sr", "Sr", "Sr", "Sr", "Sr", "Sr", "O", "O", "O", "O", "O", "O", "O", "O", "O", "O", "O", "O", "O", "O", "O", "O", "Hf", "Hf", "Hf", "Hf", "Hf", "Hf", "Hf", "Hf", "O", "O", "O", "O", "O", "O", "O", "O", "In", "In", "In", "In", "In", "In", "In", "In", "In", "In", "In", "In", "In", "In", "In", "In", "In", "In", "In", "In", "In", "In", "In", "In", "In", "In", "In", "In", "In", "In", "In", "In", "In", "In", "In", "In", "In", "In", "In", "In", "In", "In", "In", "In", "In", "In", "In", "In", "In", "In", "In", "In", "In", "In", "In", "In"], "positions_angstrom": [[-17.36, 5.559, 5.641], [-11.607, 5.559, 5.641], [-5.853, 5.559, 5.641], [-0.099, 5.559, 5.641], [-14.285, 2.668, 5.642], [-8.531, 2.668, 5.642], [-2.777, 2.668, 5.642], [-20.039, 2.668, 5.642], [-11.89, 3.041, 5.5], [-6.136, 3.041, 5.5], [-0.382, 3.041, 5.5], [-17.644, 3.041, 5.5], [-14.002, 0.15, 5.5], [-8.248, 0.15, 5.5], [-2.494, 0.15, 5.5], [-19.755, 0.15, 5.5], [-15.596, 4.096, 7.228], [-9.842, 4.096, 7.228], [-4.088, 4.096, 7.228], [-21.35, 4.096, 7.228], [-16.049, 1.206, 7.228], [-10.296, 1.206, 7.228], [-4.542, 1.206, 7.228], [-21.803, 1.206, 7.228], [-14.391, 5.756, 7.483], [-8.638, 5.756, 7.483], [-2.884, 5.756, 7.483], [-20.145, 5.756, 7.483], [-17.254, 2.865, 7.483], [-11.5, 2.865, 7.483], [-5.747, 2.865, 7.483], [-23.008, 2.865, 7.483], [-12.758, 4.524, 7.822], [-7.004, 4.524, 7.822], [-1.251, 4.524, 7.822], [-18.512, 4.524, 7.822], [-13.134, 1.633, 7.822], [-7.38, 1.633, 7.822], [-1.626, 1.633, 7.822], [-18.887, 1.633, 7.822], [-14.375, 3.018, 9.66], [-8.574, 3.037, 9.628], [-2.811, 3.027, 9.619], [-20.109, 2.994, 9.621], [-11.576, 0.134, 9.622], [-5.809, 0.147, 9.628], [-0.01, 0.13, 9.656], [-17.293, 0.106, 9.62], [-14.754, 5.656, 9.57], [-9.035, 5.706, 9.589], [-3.309, 5.72, 9.578], [-20.521, 5.81, 9.555], [-16.878, 2.921, 9.558], [-11.076, 2.83, 9.58], [-5.352, 2.813, 9.588], [-22.646, 2.77, 9.566], [-13.034, 1.541, 11.223], [-7.329, 1.555, 11.255], [-1.573, 1.546, 11.249], [-18.791, 1.537, 11.213], [-12.81, 4.436, 11.256], [-7.054, 4.446, 11.251], [-1.351, 4.433, 11.22], [-18.608, 4.428, 11.21], [-17.271, 2.882, 11.511], [-11.513, 2.913, 11.516], [-5.741, 2.912, 11.537], [-22.982, 2.944, 11.528], [-14.419, 0.052, 11.533], [-8.64, 0.02, 11.537], [-2.871, 0.024, 11.513], [-20.13, -0.011, 11.51], [-15.951, 1.322, 11.613], [-10.321, 1.162, 11.848], [-4.579, 1.166, 11.849], [-21.765, 1.268, 11.847], [-15.634, 4.158, 11.864], [-9.8, 4.053, 11.851], [-4.064, 4.056, 11.843], [-21.446, 4.208, 11.613], [-25.085, 6.334, 14.716], [-23.14, 9.338, 14.732], [-28.118, 6.261, 14.059], [-26.267, 9.202, 14.049], [-31.103, 6.206, 14.808], [-29.3, 9.096, 14.798], [-34.125, 6.291, 14.037], [-32.282, 9.151, 14.059], [-37.228, 6.355, 14.764], [-35.319, 9.183, 14.729], [-41.213, 8.856, 14.701], [-38.279, 9.345, 14.057], [-22.142, 6.536, 14.052], [-42.281, 11.769, 14.686], [-22.615, 4.838, 17.305], [-20.964, 7.508, 16.991], [-25.983, 4.622, 17.168], [-24.256, 7.694, 17.265], [-29.196, 4.931, 17.307], [-27.476, 7.566, 17.085], [-32.684, 4.654, 17.118], [-30.897, 7.803, 17.32], [-35.887, 4.864, 17.281], [-34.12, 7.543, 17.147], [-39.196, 4.588, 16.991], [-37.463, 7.768, 17.324], [-42.415, 4.416, 17.27], [-40.676, 7.286, 17.243], [-22.666, 7.111, 19.892], [-21.022, 10.002, 19.892], [-25.954, 7.111, 19.892], [-24.31, 10.002, 19.892], [-29.242, 7.111, 19.892], [-27.598, 10.002, 19.892], [-32.53, 7.111, 19.892], [-30.886, 10.002, 19.892], [-35.818, 7.111, 19.892], [-34.174, 10.002, 19.892], [-39.105, 7.111, 19.892], [-37.462, 10.002, 19.892], [-42.393, 7.111, 19.892], [-40.749, 10.002, 19.892], [-24.31, 5.961, 22.592], [-22.666, 8.851, 22.592], [-27.598, 5.961, 22.592], [-25.954, 8.851, 22.592], [-30.886, 5.961, 22.592], [-29.242, 8.851, 22.592], [-34.174, 5.961, 22.592], [-32.53, 8.851, 22.592], [-37.462, 5.961, 22.592], [-35.818, 8.851, 22.592], [-40.749, 5.961, 22.592], [-39.105, 8.851, 22.592], [-21.022, 5.961, 22.592], [-42.393, 8.851, 22.592]]}, "notes_on_the_results": {"warnings": ["The first layer's atoms have moved sideways against one another by 1.0 Å in rms, so that layer has turned or rearranged under the rest of the film, and the results are for that structure. In PET-MAD this placing takes 0.33 J/m² to part, against a median of 0.32 for all 16.", "Relaxed from where they part, the two sides would give 0.76 J/m². The work to part is less, since a side lies lower when it's relaxed as it was first made."]}, "run_times": ["search of a film's placings with PET-MAD (136 atoms): 121 s on 16 vCPUs (AMD EPYC).", "r²SCAN+rVV10 relaxation of a slab, 5 runs (56 to 136 atoms): 88 to 978 s each on 16 vCPUs (AMD EPYC, Intel Xeon).", "r²SCAN+rVV10 levels of a slab (136 atoms): 79 s on 16 vCPUs (AMD EPYC)."]}